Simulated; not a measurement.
{"formula": "Rb3AsSe4", "space_group": "Pnma", "property": "relaxed structure and formation energy", "method": {"name": "r²SCAN+rVV10", "program": "dft"}, "notes": ["A learned potential took the relaxation's first steps, and DFT finished it. No distortion of lower symmetry was looked for, except any that an order of spins or orbitals brings, so the crystal may be unstable against one.", "The hull is built from a list of measured and predicted phases of these elements, in the same method. Most of those were relaxed by a learned potential and then loosely by DFT, which in a few left the potential's cell as it was.", "A label such as Rb1 counts that element's sites, in the structure's order.", "The formation energy is relative to bcc Rb, grey As and trigonal Se.", "Our list of phases has no other structure of this formula, so none was compared.", "The gap in r²SCAN+rVV10 is typically 20 to 30% too narrow, by our tests."], "structure": {"cell": {"a": 9.631, "b": 11.319, "c": 9.927}, "sites": [["Rb", "4c", 0.1479, 0.25, 0.0902], ["Rb", "8d", 0.0505, 0.5423, 0.305], ["As", "4c", 0.2265, 0.25, 0.5254], ["Se", "4c", 0.0098, 0.25, 0.4185], ["Se", "4c", 0.1948, 0.25, 0.7568], ["Se", "8d", 0.1537, 0.5793, 0.9664]], "relaxed_in": "r²SCAN+rVV10", "before_relaxation": {"source": "a calculated one from the Materials Project", "space_group": "Pnma", "cell": {"a": 9.742, "b": 11.457, "c": 10.132}, "sites": [["Rb", "4c", 0.1491, 0.25, 0.0842], ["Rb", "8d", 0.0575, 0.5433, 0.3052], ["As", "4c", 0.228, 0.25, 0.5242], ["Se", "4c", 0.0161, 0.25, 0.4143], ["Se", "4c", 0.1875, 0.25, 0.75], ["Se", "8d", 0.1509, 0.5815, 0.9698]]}}, "values": {"formation_energy_eV_per_atom": -0.989, "energy_above_hull_meV_per_atom": 0, "cohesive_energy_eV_per_atom": 3.03, "band_gap_eV": 1.66, "gap_is_direct": true, "least_direct_gap_eV": 1.66, "density_g_per_cm3": 3.97, "volume_Å3_per_atom": 33.81, "magnetic_order": "none", "dimensions_of_bonding": 3, "is_polar": false, "nearest_neighbours_Å": {"As–Se": 2.32, "Rb–Se": 3.34}, "neighbours": {"Rb1": "7 Se at 3.34 to 3.92 Å [2 more Se at 4.62 Å]", "Rb2": "7 Se at 3.39 to 3.66 Å", "As": "4 Se (1 at 2.32, 2 at 2.33 and 1 at 2.34 Å) [AsSe₄ tetrahedron]", "Se1": "1 As at 2.34 Å and 6 Rb (1 at 3.49, 3 at 3.52 and 2 at 3.66 Å)", "Se2": "1 As at 2.32 Å and 5 Rb (1 at 3.34, 2 at 3.39 and 2 at 3.43 Å)", "Se3": "1 As at 2.33 Å and 5 Rb at 3.53 to 3.92 Å"}, "shortest_distances_of_other_pairs_Å": {"Rb–As": 3.93}, "lowest_mixture_of_other_formulas": [{"formula": "Rb4As2Se5", "space_group": "P2_1/c", "share_of_atoms": 0.688, "formation_energy_eV_per_atom": -0.946, "structure_is_by_analogy": true}, {"formula": "Rb2Se3", "space_group": "Cmc2_1", "share_of_atoms": 0.312, "formation_energy_eV_per_atom": -0.967, "structure_is_from": "the Materials Project"}], "energy_above_that_mixture_meV_per_atom": -36}, "notes_on_the_results": {"notes": ["The relaxed crystal is itself among the listed phases, one from the Materials Project, and the Materials Project or the COD lists a sample in its space group.", "No moments survive from a start with parallel spins.", "The band gap is direct, at Γ."], "on_the_method": {"known_error": "On compounds with a large volume per atom in our tests, it missed measured formation enthalpies by 0.06 eV per atom and volumes by 1.7% on average. Its competing phases and elements may have used any of our builds. Put on one zero, their energies agreed within 0.13 meV per atom in nine of ten, but about one magnetic run in fifty ended in another state."}}, "run_times": {"relaxation_and_ground_state": ["The learned potential PET-MAD, first guess at the structure, which DFT may not use (32 atoms): 15 s on 4 vCPUs (Intel Xeon).", "r²SCAN+rVV10 single point, 2 runs (32 atoms): 11 s (36 k-points) and 18 s (8 k-points, spin-polarised) on 16 vCPUs (AMD EPYC).", "r²SCAN+rVV10 relaxation (32 atoms, 8 k-points, 7 steps): 29 s on 16 vCPUs (AMD EPYC).", "r²SCAN+rVV10 single point with band energies, 2 runs (32 atoms, 8 k-points): 14 s (bands at 4 k-points) and 34 s (bands at 46 k-points) on 16 vCPUs (AMD EPYC).", "Together these used 29 vCPU-minutes."]}}